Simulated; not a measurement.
{"formula": "Li3Ce2ZrSe6", "space_group": "C2/m", "property": "magnetic ground state among collinear orders", "method": {"name": "r²SCAN", "program": "dft", "known_error": "On compounds of Ce, Yb and the actinides in our tests, it told rightly whether a magnet has a net moment or is an antiferromagnet in 29 of 41, and gave moments to 30 of 43 that have no magnetic order. Its competing phases and elements may have used any of our builds. Put on one zero, their energies agreed within 0.13 meV per atom in nine of ten, but about one magnetic run in fifty ended in another state."}, "notes": ["The moments are spins alone, and a site's is that within a sphere whose radius is about 0.4 of its atom's shortest bond.", "r²SCAN leaves the 4f electron of trivalent Ce at the Fermi level, which can make an insulator a metal. A partly filled 4f shell has several states in r²SCAN, and a calculation can end in one that is up to 0.1 eV per atom above the lowest.", "Beside the open 4f shell of trivalent Ce, Eu or Yb, the gap in r²SCAN usually opens at the 4f levels, and was 4 to 8 times too narrow in our tests on five oxides.", "The moment on Ce is the spin alone, without the orbital moment, which opposes the spin and is usually larger."], "caution": "Some of these results are doubtful; see the notes after them.", "structure": {"cell": {"a": 7.197, "b": 12.233, "c": 6.909, "beta": 109.32}, "sites": [["Li", "2a", 0, 0, 0], ["Li", "4g", 0, 0.3468, 0], ["Ce", "4h", 0, 0.173, 0.5], ["Zr", "2d", 0, 0.5, 0.5], ["Se", "4i", 0.2694, 0, 0.7453], ["Se", "8j", 0.2452, 0.345, 0.7593]], "relaxed_in": "r²SCAN", "starting_structure": "a calculated one from the Alexandria database"}, "values": {"magnetic_order": "antiferromagnetic", "kind_of_order_is_decided_in_this_method": false, "net_moment_μB_per_formula_unit": 0.0, "site_moments_μB": {"Ce": [1.05, -1.05], "Zr": [0.41, -0.41]}, "list_of_orders": [{"order": "parallel spins", "energy_meV_per_magnetic_atom": 0}, {"order": "the ground state's order (spins opposed in all of the Zr–Zr pairs at 6.91 Å, all at 7.12 Å and none at 7.15 Å)", "energy_meV_per_magnetic_atom": 0.2}, {"order": "spins opposed in all of the Zr–Zr pairs at 6.91 Å, none at 7.12 Å and none at 7.15 Å", "energy_meV_per_magnetic_atom": 0.7}, {"order": "spins opposed in none of the Zr–Zr pairs at 6.91 Å, all at 7.12 Å and none at 7.15 Å", "energy_meV_per_magnetic_atom": 1.3}]}, "ground_state": {"method": "r²SCAN", "program": "dft", "energy_above_hull_meV_per_atom": 40}, "notes_on_the_results": {"notes": ["By their coarse meshes of k-points, the list's energies can be several meV off.", "The magnetic order is undecided, since the lowest states are too close to rank with confidence. One of them has a net moment of 3.0 μB per formula unit, and the values are for another. Zr spins are opposed in all of the Zr–Zr pairs at 6.91 Å and in all at 7.10 Å. Ce spins are opposed in all of the Ce–Ce pairs at 4.06 Å and in none at 4.23 Å.", "This is the lowest state found from 15 collinear starts. The list's distances and energies, per Ce or Zr atom, are from rougher runs with fewer k-points, on the structure relaxed from parallel spins. With the two compared states relaxed and with the full k-points, this state lies 2.6 meV per Ce or Zr atom below parallel spins. The list leaves out further states, from +2.5 up."]}}